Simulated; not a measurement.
{"series": "Y on Ga in GaN", "what_changes": "the dopant's concentration, and with it the shape of its ordered array", "about": "These values are gathered from the members' own records, and the series may have further members that aren't given here. A pair of members is compared in the methods that have both. The methods disagree on it if two put it in opposite orders, each by more than any stated margin, and it's otherwise too close to tell if one is within that margin. Signs are counted likewise. A percentage is null where the mean size is within the margin. Agreement between methods doesn't show that they're right.", "quantities": [{"quantity": "free electrons for each dopant, with holes negative", "methods_and_checks": ["Plane-wave PAW calculations in VASP 6.6.1 (our patched build) of ordered supercells with the undoped lattice, on r²SCAN's structures (with rVV10 in a layered host), with no spin–orbit coupling. Our own script unfolds their bands onto the host's."], "members": [{"member": "1.39% of the Ga sites (6.1×10²⁰ cm⁻³)", "r²SCAN": 0.0, "TASK": 0.0, "LAK": 0.0}, {"member": "2.78% of the Ga sites (1.2×10²¹ cm⁻³)", "HSE06": 0.0, "r²SCAN": 0.0, "TASK": 0.0, "LAK": 0.0}, {"member": "6.25% of the Ga sites (2.7×10²¹ cm⁻³)", "HSE06": 0.0, "r²SCAN": 0.0, "TASK": 0.0, "LAK": 0.0}], "agreement": {"margin": 0.15, "all methods": {"on_each_member's_sign": {"agree": 0, "disagree": 0, "too_close_to_tell": 3}, "on_each_pair's_order": {"agree": 0, "disagree": 0, "too_close_to_tell": 3}}, "TASK against r²SCAN": {"on_each_member's_sign": {"agree": 0, "disagree": 0, "too_close_to_tell": 3}, "on_each_pair's_order": {"agree": 0, "disagree": 0, "too_close_to_tell": 3}, "mean_difference": 0.0, "mean_absolute_difference_as_percent_of_the_mean_size": null, "mean_absolute_difference_in_changes_between_members_as_percent_of_their_mean_size": null}, "LAK against r²SCAN": {"on_each_member's_sign": {"agree": 0, "disagree": 0, "too_close_to_tell": 3}, "on_each_pair's_order": {"agree": 0, "disagree": 0, "too_close_to_tell": 3}, "mean_difference": 0.0, "mean_absolute_difference_as_percent_of_the_mean_size": null, "mean_absolute_difference_in_changes_between_members_as_percent_of_their_mean_size": null}, "HSE06 against r²SCAN": {"on_each_member's_sign": {"agree": 0, "disagree": 0, "too_close_to_tell": 2}, "on_each_pair's_order": {"agree": 0, "disagree": 0, "too_close_to_tell": 1}, "mean_difference": 0.0, "mean_absolute_difference_as_percent_of_the_mean_size": null, "mean_absolute_difference_in_changes_between_members_as_percent_of_their_mean_size": null}}}, {"quantity": "the gap between the cell's own filled and empty bands, at the undoped lattice, in eV", "methods_and_checks": ["Plane-wave PAW calculations in VASP 6.6.1 (our patched build) of ordered supercells with the undoped lattice, on r²SCAN's structures (with rVV10 in a layered host), with no spin–orbit coupling. Our own script unfolds their bands onto the host's. It's over the k-points that were run, and counts the dopant's own bands. It's negative where they overlap, and isn't given where the carriers are clearly free or a band is partly filled. "], "members": [{"member": "1.39% of the Ga sites (6.1×10²⁰ cm⁻³)", "r²SCAN": 2.371, "TASK": 3.031, "LAK": 2.743}, {"member": "2.78% of the Ga sites (1.2×10²¹ cm⁻³)", "HSE06": 3.284, "r²SCAN": 2.414, "TASK": 3.08, "LAK": 2.792}, {"member": "6.25% of the Ga sites (2.7×10²¹ cm⁻³)", "HSE06": 3.339, "r²SCAN": 2.477, "TASK": 3.144, "LAK": 2.853}], "agreement": {"margin": 0.01, "all methods": {"on_each_member's_sign": {"agree": 3, "disagree": 0}, "on_each_pair's_order": {"agree": 3, "disagree": 0}}, "TASK against r²SCAN": {"on_each_member's_sign": {"agree": 3, "disagree": 0}, "on_each_pair's_order": {"agree": 3, "disagree": 0}, "mean_difference": 0.664, "mean_absolute_difference_as_percent_of_the_mean_size": 27.4, "mean_absolute_difference_in_changes_between_members_as_percent_of_their_mean_size": 6.6}, "LAK against r²SCAN": {"on_each_member's_sign": {"agree": 3, "disagree": 0}, "on_each_pair's_order": {"agree": 3, "disagree": 0}, "mean_difference": 0.375, "mean_absolute_difference_as_percent_of_the_mean_size": 15.5, "mean_absolute_difference_in_changes_between_members_as_percent_of_their_mean_size": 5.7}, "HSE06 against r²SCAN": {"on_each_member's_sign": {"agree": 2, "disagree": 0}, "on_each_pair's_order": {"agree": 1, "disagree": 0}, "mean_difference": 0.866, "mean_absolute_difference_as_percent_of_the_mean_size": 35.4, "mean_absolute_difference_in_changes_between_members_as_percent_of_their_mean_size": 12.7}}}, {"quantity": "the change in the gap between the host's band edges, at the undoped lattice, in eV", "methods_and_checks": ["Plane-wave PAW calculations in VASP 6.6.1 (our patched build) of ordered supercells with the undoped lattice, on r²SCAN's structures (with rVV10 in a layered host), with no spin–orbit coupling. Our own script unfolds their bands onto the host's. None of these functionals has the carriers' dynamical screening, which narrows a real doped crystal's gap, and only the hybrid has part of their exchange. The gap's narrowing by carriers missed our check: for Si in β-Ga₂O₃ and Zn in GaAs, HSE06 gave only about 12% of that inferred from measurements, and the meta-GGAs about 5%. For 11 isovalent dopants in tetrahedral hosts and In₂O₃, HSE06's change of gap, with the lattice free, always had the measured sign, and a median error of 0.02 eV, or 18% (15 to 34% in the meta-GGAs). It missed our check on the differences between one host's dopants. The array's shape matters. For 147 dopants in two shapes of cell, scaled to one concentration, r²SCAN's change of gap differed by a median of 0.012 eV (28% of it), and for one in ten by over 0.04 eV, or more than its own size. The edges are the host's own, at Γ and at Γ, and each is the mean of any states that the dopant splits, at one k-point of the cell. Its own states, a split-off one or another valley may lie further into the gap."], "members": [{"member": "1.39% of the Ga sites (6.1×10²⁰ cm⁻³)", "r²SCAN": 0.046, "TASK": 0.049, "LAK": 0.046}, {"member": "2.78% of the Ga sites (1.2×10²¹ cm⁻³)", "HSE06": 0.086, "r²SCAN": 0.088, "TASK": 0.094, "LAK": 0.089}, {"member": "6.25% of the Ga sites (2.7×10²¹ cm⁻³)", "HSE06": 0.141, "r²SCAN": 0.151, "TASK": 0.158, "LAK": 0.15}], "agreement": {"margin": 0.01, "all methods": {"on_each_member's_sign": {"agree": 3, "disagree": 0}, "on_each_pair's_order": {"agree": 3, "disagree": 0}}, "TASK against r²SCAN": {"on_each_member's_sign": {"agree": 3, "disagree": 0}, "on_each_pair's_order": {"agree": 3, "disagree": 0}, "mean_difference": 0.00533, "mean_absolute_difference_as_percent_of_the_mean_size": 5.6, "mean_absolute_difference_in_changes_between_members_as_percent_of_their_mean_size": 3.8}, "LAK against r²SCAN": {"on_each_member's_sign": {"agree": 3, "disagree": 0}, "on_each_pair's_order": {"agree": 3, "disagree": 0}, "mean_difference": 0.0, "mean_absolute_difference_as_percent_of_the_mean_size": 0.7, "mean_absolute_difference_in_changes_between_members_as_percent_of_their_mean_size": 1.9}, "HSE06 against r²SCAN": {"on_each_member's_sign": {"agree": 2, "disagree": 0}, "on_each_pair's_order": {"agree": 1, "disagree": 0}, "mean_difference": -0.006, "mean_absolute_difference_as_percent_of_the_mean_size": 5.0, "mean_absolute_difference_in_changes_between_members_as_percent_of_their_mean_size": 12.7}}}, {"quantity": "the change in the gap once the lattice is free, in eV", "methods_and_checks": ["Plane-wave PAW calculations in VASP 6.6.1 (our patched build) of ordered supercells with the undoped lattice, on r²SCAN's structures (with rVV10 in a layered host), with no spin–orbit coupling. Our own script unfolds their bands onto the host's. None of these functionals has the carriers' dynamical screening, which narrows a real doped crystal's gap, and only the hybrid has part of their exchange. The gap's narrowing by carriers missed our check: for Si in β-Ga₂O₃ and Zn in GaAs, HSE06 gave only about 12% of that inferred from measurements, and the meta-GGAs about 5%. For 11 isovalent dopants in tetrahedral hosts and In₂O₃, HSE06's change of gap, with the lattice free, always had the measured sign, and a median error of 0.02 eV, or 18% (15 to 34% in the meta-GGAs). It missed our check on the differences between one host's dopants. The array's shape matters. For 147 dopants in two shapes of cell, scaled to one concentration, r²SCAN's change of gap differed by a median of 0.012 eV (28% of it), and for one in ten by over 0.04 eV, or more than its own size. The edges are the host's own, at Γ and at Γ, and each is the mean of any states that the dopant splits, at one k-point of the cell. Its own states, a split-off one or another valley may lie further into the gap. To that is added the undoped host's change of gap, in r²SCAN, under the strain that would free the doped cell."], "members": [{"member": "1.39% of the Ga sites (6.1×10²⁰ cm⁻³)", "r²SCAN": 0.003, "TASK": 0.006, "LAK": 0.002}, {"member": "2.78% of the Ga sites (1.2×10²¹ cm⁻³)", "HSE06": -0.004, "r²SCAN": -0.001, "TASK": 0.005, "LAK": -0.001}, {"member": "6.25% of the Ga sites (2.7×10²¹ cm⁻³)", "HSE06": -0.083, "r²SCAN": -0.073, "TASK": -0.066, "LAK": -0.073}], "agreement": {"margin": 0.01, "all methods": {"on_each_member's_sign": {"agree": 1, "disagree": 0, "too_close_to_tell": 2}, "on_each_pair's_order": {"agree": 2, "disagree": 0, "too_close_to_tell": 1}}, "TASK against r²SCAN": {"on_each_member's_sign": {"agree": 1, "disagree": 0, "too_close_to_tell": 2}, "on_each_pair's_order": {"agree": 2, "disagree": 0, "too_close_to_tell": 1}, "mean_difference": 0.00533, "mean_absolute_difference_as_percent_of_the_mean_size": 20.8, "mean_absolute_difference_in_changes_between_members_as_percent_of_their_mean_size": 5.3}, "LAK against r²SCAN": {"on_each_member's_sign": {"agree": 1, "disagree": 0, "too_close_to_tell": 2}, "on_each_pair's_order": {"agree": 2, "disagree": 0, "too_close_to_tell": 1}, "mean_difference": -0.000333, "mean_absolute_difference_as_percent_of_the_mean_size": 1.3, "mean_absolute_difference_in_changes_between_members_as_percent_of_their_mean_size": 1.3}, "HSE06 against r²SCAN": {"on_each_member's_sign": {"agree": 1, "disagree": 0, "too_close_to_tell": 1}, "on_each_pair's_order": {"agree": 1, "disagree": 0}, "mean_difference": -0.0065, "mean_absolute_difference_as_percent_of_the_mean_size": 17.6, "mean_absolute_difference_in_changes_between_members_as_percent_of_their_mean_size": 9.7}}}, {"quantity": "the lattice's mean linear strain over the dopants' density, in Å³", "methods_and_checks": ["r²SCAN in VASP 6.6.1 (our patched build): the stress of an ordered supercell, relaxed at the undoped lattice, over the host's stiffness. Against measured lattices, for 17 dopants in Si, Ge, diamond, GaAs, GaSb and two oxides, the median error in the strain over the dopants' density was 0.25 Å³, or 9%, with every sign right, which passed our check. In those oxides, Nb's in SrTiO₃ was 1% too large, and Sn's in In₂O₃ 37% too small. It has no layered host."], "members": [{"member": "1.39% of the Ga sites (6.1×10²⁰ cm⁻³)", "r²SCAN": 3.75}, {"member": "2.78% of the Ga sites (1.2×10²¹ cm⁻³)", "r²SCAN": 3.8}, {"member": "6.25% of the Ga sites (2.7×10²¹ cm⁻³)", "r²SCAN": 3.94}]}]}